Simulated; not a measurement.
{"material": "TiCr₂ on ZnSe(110)", "family": "metallic compounds on III–V and II–VI semiconductors", "design": {"semiconductor": "ZnSe", "face": "(110)", "contact": "TiCr2"}, "name": "TiCr₂ on ZnSe(110)", "semiconductor": "ZnSe", "semiconductor_face": "(110)", "contact": "TiCr2", "contact_structure": "relaxed from COD 1525361", "contact_space_group": "P6_3/mmc", "spin": "none, so any magnetic order is left out", "terminating_element": null, "segregated_element": null, "method": "Periodic cells of alternating semiconductor and contact, each with two interfaces and its own orientation of the contact, which takes the strain. The learned potential PET-MAD chose each cell's endings and arrangement. Our DFT code then relaxed all but the semiconductor's middle in r²SCAN (PAW, 480 eV). A barrier joins r²SCAN's Fermi level to the bulk's HSE06 band edges through the electrostatic potential in that middle, with spin–orbit coupling in the valence edge. It and the interface energy are means of the cell's two interfaces. The interface energy is against the bulk semiconductor and the strained contact, whose strain energy is the learned potential's, at the chemical potentials given, and against the pure element for any added atoms. A relaxation has settled once its forces are under 0.12 eV/Å and the next step promises under 0.03 eV, or once they are under 0.35 eV/Å and two steps have gained under 0.03 eV.", "check_against_measurements": {"summary": "This method failed its comparison with measurements on such contacts. Against 47 published barriers of cleanly laid contacts on III–V crystals, nearly all pure metals and two on an antimony-covered face, it was 0.30 eV off (root mean square), and 0.19 eV too low on average. The difference between two contacts on one crystal was 0.22 eV off, which is worse than the 0.17 eV of predicting none, though the difference between two semiconductors under one metal did beat that. These compounds, the ordered alloys and interface energies are unchecked. So these values are this method's, and aren't known to be a real contact's.", "properties": {}}, "notes": ["with one cell, the barrier is that of the arrangement found, and another search could give a different one", "every interface is clean and at 0 K; the search lets the outer 3 to 4 Å of each crystal mix, which for a reactive metal can take up most or all of the contact, as that may be only 11 Å thick", "the search is short and can miss the lowest arrangement, and the barriers have no image lowering or band bending", "the k-mesh is shifted to leave out the zone's centre, so states at a band's very edge aren't sampled; a negative barrier means that the Fermi level lies in the band, and its size is rough", "VASP supplied the band edges' small steps from the k-mesh to the true extrema, and the spin–orbit shift", "the comparison with measurements above has no II–VI crystal; in a separate one, electron barriers on ZnS, ZnTe and CdTe were nearly 0.4 eV too low"], "caution": "Some of these results are doubtful; see the notes after them.", "electron_barrier_eV": 0.32, "hole_barrier_eV": 1.97, "hse06_band_gap_eV": 2.29, "interface_energy_J_per_m2": 0.72, "values_are": "means over the cells", "cells_without_a_result": 0, "barrier_standard_error_eV": 0.14, "barrier_standard_error_is": "from the 0.14 eV by which such a contact's cells usually scatter", "chemical_potentials_against_the_elements_eV": {"Zn": -0.85, "Se": -0.85, "Ti": -0.12, "Cr": -0.06}, "cells": [{"contact_face": "(0001)", "contact_strains_percent": [-4.7, -6.6], "area_angstrom2": 90.8, "formula": "Cr84Se52Ti51Zn48", "electron_barrier_eV": 0.32, "hole_barrier_eV": 1.97, "interface_energy_J_per_m2": 0.72, "rough_electron_barriers_at_the_semiconductors_upper_and_lower_faces_from_the_field_in_its_middle_eV": [0.24, 0.39], "depth_of_the_deepest_atom_whose_bonding_differs_from_the_bulks_angstrom": 4.3, "k_mesh": [4, 2, 1], "largest_force_eV_per_angstrom": 0.061, "relaxation_settled": true, "thickest_mixed_layer_angstrom": 0.7, "contact_atoms": 135, "contact_atoms_over_3.6_angstrom_from_the_semiconductors": 102, "structure_from_the_learned_potential": {"lattice_angstrom": [[-8.015, 0.0, 0.0], [-4.007, -11.334, 0.0], [1.345, 3.235, 43.882]], "species": ["Cr", "Cr", "Cr", "Cr", "Cr", "Cr", "Cr", "Cr", "Cr", "Cr", "Cr", "Cr", "Cr", "Cr", "Cr", "Ti", "Ti", "Ti", "Ti", "Ti", "Se", "Cr", "Cr", "Cr", "Cr", "Ti", "Ti", "Ti", "Ti", "Ti", "Se", "Se", "Zn", "Zn", "Se", "Zn", "Se", "Se", "Se", "Zn", "Zn", "Se", "Zn", "Zn", "Se", "Zn", "Se", "Se", "Zn", "Se", "Se", "Se", "Se", "Zn", "Zn", "Zn", "Zn", "Se", "Se", "Se", "Se", "Zn", "Zn", "Zn", "Zn", "Se", "Se", "Se", "Se", "Zn", "Zn", "Zn", "Zn", "Se", "Se", "Se", "Se", "Zn", "Zn", "Zn", "Zn", "Se", "Se", "Se", "Se", "Zn", "Zn", "Zn", "Zn", "Se", "Se", "Se", "Se", "Zn", "Zn", "Zn", "Zn", "Se", "Se", "Se", "Se", "Zn", "Zn", "Zn", "Zn", "Se", "Se", "Se", "Se", "Zn", "Zn", "Zn", "Zn", "Zn", "Zn", "Se", "Zn", "Zn", "Se", "Se", "Se", "Ti", "Se", "Zn", "Se", "Se", "Zn", "Zn", "Se", "Se", "Ti", "Ti", "Ti", "Ti", "Cr", "Cr", "Cr", "Cr", "Cr", "Ti", "Ti", "Ti", "Ti", "Ti", "Ti", "Cr", "Cr", "Cr", "Cr", "Cr", "Cr", "Cr", "Cr", "Cr", "Cr", "Cr", "Cr", "Cr", "Cr", "Cr", "Ti", "Ti", "Ti", "Ti", "Ti", "Cr", "Cr", "Cr", "Cr", "Cr", "Ti", "Ti", "Ti", "Ti", "Ti", "Cr", "Cr", "Cr", "Cr", "Cr", "Cr", "Cr", "Cr", "Cr", "Cr", "Cr", "Cr", "Cr", "Cr", "Cr", "Ti", "Ti", "Ti", "Ti", "Ti", "Cr", "Cr", "Cr", "Cr", "Cr", "Ti", "Ti", "Ti", "Ti", "Ti", "Cr", "Cr", "Cr", "Cr", "Cr", "Cr", "Cr", "Cr", "Cr", "Cr", "Cr", "Cr", "Cr", "Cr", "Cr", "Ti", "Ti", "Ti", "Ti", "Ti", "Cr", "Cr", "Cr", "Cr", "Cr", "Ti", "Ti", "Ti", "Ti", "Ti"], "cartesian_positions_angstrom": [[-3.647, -5.0, -15.136], [-9.7, -8.432, -15.13], [-9.672, -6.13, -15.113], [-1.658, -3.904, -15.079], [-3.682, -9.566, -15.098], [-5.718, -6.151, -15.093], [-9.709, -10.665, -15.078], [-1.675, -1.581, -15.067], [-3.654, -0.468, -15.066], [-5.691, -1.629, -15.067], [-7.645, -2.75, -15.052], [-5.73, -8.409, -15.075], [-7.678, -7.269, -15.057], [-5.686, -3.87, -15.048], [-5.697, -10.68, -15.023], [-3.701, -7.287, -13.922], [-7.735, -9.531, -13.648], [-3.669, -2.77, -13.644], [-7.686, -0.431, -13.592], [-7.673, -5.06, -13.526], [-8.991, -2.76, -12.935], [-5.064, -0.372, -12.928], [-4.912, -5.091, -12.908], [-9.098, -7.237, -12.867], [-5.063, -9.524, -12.757], [-6.352, -7.266, -12.559], [-2.36, -5.064, -12.542], [-10.377, -9.506, -12.547], [-6.298, -2.709, -12.556], [-2.344, -0.395, -12.513], [-3.664, -7.356, -11.515], [-4.166, -1.942, -11.284], [-8.184, -8.744, -11.096], [-7.502, -0.294, -11.01], [-6.248, -4.741, -10.836], [-8.371, -6.187, -10.584], [-6.02, -9.855, -10.339], [-2.017, -4.375, -9.974], [-9.999, -9.955, -9.842], [-4.106, -5.522, -9.812], [-3.976, 0.023, -9.798], [-8.0, -1.305, -8.241], [-1.833, -2.865, -8.011], [-6.097, -8.501, -7.987], [-8.042, -7.046, -8.105], [-10.052, -8.397, -7.906], [-4.115, -7.084, -7.97], [-3.9, -1.472, -7.909], [-6.061, -2.525, -7.672], [-10.018, -9.918, -6.011], [-6.011, -9.918, -6.011], [-6.011, -4.25, -6.011], [-2.004, -4.25, -6.011], [-8.014, -5.667, -6.011], [-4.007, -5.667, -6.011], [-4.007, 0.0, -6.011], [0.0, 0.0, -6.011], [-8.014, -7.084, -4.007], [-4.007, -7.084, -4.007], [-4.007, -1.417, -4.007], [-8.014, -1.417, -4.007], [-6.011, -2.834, -4.007], [-2.004, -2.834, -4.007], [-6.011, -8.501, -4.007], [-10.018, -8.501, -4.007], [-6.011, -4.25, -2.004], [-2.004, -4.25, -2.004], [-6.011, -9.918, -2.004], [-10.018, -9.918, -2.004], [-4.007, 0.0, -2.004], [0.0, 0.0, -2.004], [-4.007, -5.667, -2.004], [-8.014, -5.667, -2.004], [-4.007, -1.417, 0.0], [-8.014, -1.417, 0.0], [-4.007, -7.084, 0.0], [-8.014, -7.084, 0.0], [-6.011, -8.501, 0.0], [-10.018, -8.501, 0.0], [-2.004, -2.834, 0.0], [-6.011, -2.834, 0.0], [-6.011, -9.918, 2.004], [-10.018, -9.918, 2.004], [-2.004, -4.25, 2.004], [-6.011, -4.25, 2.004], [-4.007, -5.667, 2.004], [-8.014, -5.667, 2.004], [0.0, 0.0, 2.004], [-4.007, 0.0, 2.004], [-4.007, -7.084, 4.007], [-8.014, -7.084, 4.007], [-8.014, -1.417, 4.007], [-4.007, -1.417, 4.007], [-2.004, -2.834, 4.007], [-6.011, -2.834, 4.007], [-10.018, -8.501, 4.007], [-6.011, -8.501, 4.007], [-2.004, -4.25, 6.011], [-6.011, -4.25, 6.011], [-10.018, -9.918, 6.011], [-6.011, -9.918, 6.011], [0.0, 0.0, 6.011], [-4.007, 0.0, 6.011], [-8.014, -5.667, 6.011], [-4.007, -5.667, 6.011], [-8.044, -7.127, 7.984], [-3.973, -7.082, 8.02], [-3.998, -1.502, 8.011], [-8.017, -1.348, 8.091], [-6.005, -8.44, 7.957], [-6.06, -2.84, 8.005], [-10.03, -8.523, 7.978], [-1.921, -2.87, 8.02], [-8.014, -5.72, 9.916], [-4.181, -0.006, 9.823], [-5.965, -4.422, 9.895], [-0.082, 0.16, 10.01], [-3.824, -5.663, 10.014], [-6.209, -9.783, 10.065], [-10.071, -9.794, 10.073], [-1.82, -4.172, 10.092], [-8.172, -9.508, 11.982], [-4.101, -7.096, 12.06], [-6.364, -4.066, 12.246], [-8.382, -0.657, 12.352], [-4.382, -0.628, 12.412], [-8.755, -3.195, 12.276], [-5.476, -9.021, 12.442], [-8.465, -7.028, 12.417], [-3.908, -3.87, 12.711], [-10.444, -8.409, 13.795], [-6.388, -1.736, 13.911], [-6.26, -6.407, 13.9], [-6.367, -10.979, 13.947], [-7.574, -8.618, 14.159], [-11.658, -10.721, 14.256], [-3.65, -1.915, 14.301], [-3.689, -6.194, 14.277], [-7.6, -4.056, 14.342], [-2.185, -4.102, 14.348], [-9.026, -10.764, 14.779], [-8.944, -6.33, 14.953], [-0.982, -1.811, 14.959], [-4.97, -8.637, 15.02], [-5.034, -4.056, 15.02], [-9.019, -8.573, 16.373], [-6.986, -0.633, 16.396], [-10.973, -9.678, 16.387], [-5.036, -1.75, 16.413], [-6.982, -7.477, 16.397], [-7.001, -9.761, 16.397], [-2.971, -7.444, 16.405], [-3.006, -0.641, 16.413], [-6.985, -2.874, 16.451], [-6.974, -5.225, 16.457], [-5.013, -6.326, 16.44], [-5.025, -10.866, 16.44], [-8.978, -4.057, 16.57], [-2.99, -2.922, 16.548], [-2.982, -5.181, 16.554], [-0.981, -1.768, 18.017], [-9.007, -10.834, 17.948], [-4.985, -8.596, 17.987], [-8.983, -6.343, 18.013], [-5.01, -4.043, 18.025], [-7.671, -4.048, 18.519], [-3.669, -1.773, 18.501], [-11.675, -10.848, 18.475], [-7.665, -8.592, 18.472], [-3.657, -6.318, 18.506], [-6.336, -1.767, 19.0], [-6.345, -10.847, 19.0], [-10.342, -8.589, 18.985], [-6.331, -6.326, 19.008], [-2.328, -4.048, 19.066], [-0.337, -0.657, 20.566], [-8.354, -9.732, 20.545], [-4.34, -7.471, 20.553], [-8.349, -5.211, 20.576], [-4.351, -2.929, 20.572], [-2.306, -1.773, 20.574], [-10.326, -10.845, 20.549], [-6.313, -8.584, 20.554], [-2.304, -6.324, 20.57], [-6.322, -4.045, 20.566], [-8.348, -2.888, 20.58], [-4.345, -0.627, 20.551], [-4.342, -9.701, 20.555], [-8.347, -7.443, 20.56], [-4.349, -5.165, 20.576], [-6.336, -1.775, 22.12], [-6.34, -10.845, 22.115], [-10.345, -8.589, 22.113], [-6.335, -6.322, 22.117], [-2.33, -4.049, 22.12], [-7.671, -4.05, 22.623], [-3.662, -1.781, 22.621], [-11.677, -10.848, 22.624], [-7.668, -8.586, 22.617], [-3.662, -6.319, 22.621], [-0.985, -1.773, 23.129], [-9.002, -10.847, 23.124], [-4.992, -8.584, 23.127], [-9.002, -6.323, 23.124], [-5.001, -4.047, 23.126], [-6.989, -0.655, 24.693], [-6.991, -9.727, 24.683], [-2.986, -7.468, 24.682], [-6.994, -5.201, 24.673], [-2.986, -2.927, 24.664], [-6.993, -2.892, 24.681], [-2.983, -0.624, 24.68], [-11.001, -9.702, 24.695], [-6.991, -7.438, 24.679], [-2.99, -5.168, 24.665], [-5.021, -1.774, 24.684], [-5.02, -10.841, 24.692], [-9.031, -8.585, 24.683], [-5.023, -6.315, 24.682], [-9.035, -4.047, 24.663], [-0.981, -1.773, 26.222], [-8.998, -10.845, 26.245], [-4.993, -8.577, 26.246], [-9.005, -6.324, 26.219], [-5.006, -4.045, 26.223], [-7.67, -4.046, 26.724], [-3.668, -1.77, 26.738], [-11.672, -10.844, 26.773], [-7.671, -8.583, 26.752], [-3.676, -6.317, 26.746], [-6.332, -1.776, 27.264], [-6.331, -10.84, 27.251], [-10.353, -8.579, 27.254], [-6.343, -6.312, 27.241], [-2.344, -4.048, 27.17]]}, "structure_relaxed_in_r2scan": {"lattice_angstrom": [[-8.015, 0.0, 0.0], [-4.007, -11.334, 0.0], [1.339, 3.239, 43.956]], "species": ["Cr", "Cr", "Cr", "Cr", "Cr", "Cr", "Cr", "Cr", "Cr", "Cr", "Cr", "Cr", "Cr", "Cr", "Cr", "Ti", "Ti", "Ti", "Ti", "Ti", "Se", "Cr", "Cr", "Cr", "Cr", "Ti", "Ti", "Ti", "Ti", "Ti", "Se", "Se", "Zn", "Zn", "Se", "Zn", "Se", "Se", "Se", "Zn", "Zn", "Se", "Zn", "Zn", "Se", "Zn", "Se", "Se", "Zn", "Se", "Se", "Se", "Se", "Zn", "Zn", "Zn", "Zn", "Se", "Se", "Se", "Se", "Zn", "Zn", "Zn", "Zn", "Se", "Se", "Se", "Se", "Zn", "Zn", "Zn", "Zn", "Se", "Se", "Se", "Se", "Zn", "Zn", "Zn", "Zn", "Se", "Se", "Se", "Se", "Zn", "Zn", "Zn", "Zn", "Se", "Se", "Se", "Se", "Zn", "Zn", "Zn", "Zn", "Se", "Se", "Se", "Se", "Zn", "Zn", "Zn", "Zn", "Se", "Se", "Se", "Se", "Zn", "Zn", "Zn", "Zn", "Zn", "Zn", "Se", "Zn", "Zn", "Se", "Se", "Se", "Ti", "Se", "Zn", "Se", "Se", "Zn", "Zn", "Se", "Se", "Ti", "Ti", "Ti", "Ti", "Cr", "Cr", "Cr", "Cr", "Cr", "Ti", "Ti", "Ti", "Ti", "Ti", "Ti", "Cr", "Cr", "Cr", "Cr", "Cr", "Cr", "Cr", "Cr", "Cr", "Cr", "Cr", "Cr", "Cr", "Cr", "Cr", "Ti", "Ti", "Ti", "Ti", "Ti", "Cr", "Cr", "Cr", "Cr", "Cr", "Ti", "Ti", "Ti", "Ti", "Ti", "Cr", "Cr", "Cr", "Cr", "Cr", "Cr", "Cr", "Cr", "Cr", "Cr", "Cr", "Cr", "Cr", "Cr", "Cr", "Ti", "Ti", "Ti", "Ti", "Ti", "Cr", "Cr", "Cr", "Cr", "Cr", "Ti", "Ti", "Ti", "Ti", "Ti", "Cr", "Cr", "Cr", "Cr", "Cr", "Cr", "Cr", "Cr", "Cr", "Cr", "Cr", "Cr", "Cr", "Cr", "Cr", "Ti", "Ti", "Ti", "Ti", "Ti", "Cr", "Cr", "Cr", "Cr", "Cr", "Ti", "Ti", "Ti", "Ti", "Ti"], "cartesian_positions_angstrom": [[-3.658, -4.997, -15.129], [-9.717, -8.422, -15.125], [-9.704, -6.128, -15.102], [-1.675, -3.898, -15.106], [-3.685, -9.551, -15.114], [-5.716, -6.149, -15.107], [-9.708, -10.655, -15.068], [-1.692, -1.568, -15.073], [-3.672, -0.463, -15.081], [-5.692, -1.619, -15.076], [-7.645, -2.744, -15.067], [-5.726, -8.403, -15.078], [-7.691, -7.263, -15.067], [-5.691, -3.87, -15.059], [-5.708, -10.676, -15.03], [-3.723, -7.278, -13.876], [-7.721, -9.507, -13.652], [-3.694, -2.738, -13.692], [-7.692, -0.432, -13.629], [-7.693, -5.051, -13.597], [-8.964, -2.762, -12.902], [-5.064, -0.362, -12.935], [-4.909, -5.052, -12.909], [-9.121, -7.247, -12.889], [-5.091, -9.499, -12.776], [-6.39, -7.236, -12.6], [-2.377, -5.013, -12.564], [-10.375, -9.535, -12.616], [-6.27, -2.742, -12.593], [-2.346, -0.373, -12.59], [-3.522, -7.36, -11.47], [-4.141, -1.951, -11.307], [-8.203, -8.761, -11.1], [-7.622, -0.148, -11.068], [-6.199, -4.762, -10.783], [-8.357, -6.135, -10.678], [-6.049, -9.789, -10.268], [-1.996, -4.359, -9.958], [-9.994, -10.01, -9.799], [-4.079, -5.503, -9.784], [-3.955, 0.023, -9.841], [-8.011, -1.289, -8.219], [-1.83, -2.863, -8.024], [-6.109, -8.49, -8.011], [-8.035, -7.015, -8.102], [-10.02, -8.394, -7.935], [-4.095, -7.1, -7.939], [-3.897, -1.471, -7.907], [-6.062, -2.504, -7.68], [-10.018, -9.918, -6.011], [-6.011, -9.918, -6.011], [-6.011, -4.25, -6.011], [-2.004, -4.25, -6.011], [-8.014, -5.667, -6.011], [-4.007, -5.667, -6.011], [-4.007, 0.0, -6.011], [0.0, 0.0, -6.011], [-8.014, -7.084, -4.007], [-4.007, -7.084, -4.007], [-4.007, -1.417, -4.007], [-8.014, -1.417, -4.007], [-6.011, -2.834, -4.007], [-2.004, -2.834, -4.007], [-6.011, -8.501, -4.007], [-10.018, -8.501, -4.007], [-6.011, -4.25, -2.004], [-2.004, -4.25, -2.004], [-6.011, -9.918, -2.004], [-10.018, -9.918, -2.004], [-4.007, 0.0, -2.004], [0.0, 0.0, -2.004], [-4.007, -5.667, -2.004], [-8.014, -5.667, -2.004], [-4.007, -1.417, 0.0], [-8.014, -1.417, 0.0], [-4.007, -7.084, 0.0], [-8.014, -7.084, 0.0], [-6.011, -8.501, 0.0], [-10.018, -8.501, 0.0], [-2.004, -2.834, 0.0], [-6.011, -2.834, 0.0], [-6.011, -9.918, 2.004], [-10.018, -9.918, 2.004], [-2.004, -4.25, 2.004], [-6.011, -4.25, 2.004], [-4.007, -5.667, 2.004], [-8.014, -5.667, 2.004], [0.0, 0.0, 2.004], [-4.007, 0.0, 2.004], [-4.007, -7.084, 4.007], [-8.014, -7.084, 4.007], [-8.014, -1.417, 4.007], [-4.007, -1.417, 4.007], [-2.004, -2.834, 4.007], [-6.011, -2.834, 4.007], [-10.018, -8.501, 4.007], [-6.011, -8.501, 4.007], [-2.004, -4.25, 6.011], [-6.011, -4.25, 6.011], [-10.018, -9.918, 6.011], [-6.011, -9.918, 6.011], [0.0, 0.0, 6.011], [-4.007, 0.0, 6.011], [-8.014, -5.667, 6.011], [-4.007, -5.667, 6.011], [-8.035, -7.138, 7.957], [-3.969, -7.069, 8.01], [-3.986, -1.502, 7.984], [-8.008, -1.344, 8.076], [-5.986, -8.443, 7.975], [-6.059, -2.825, 8.012], [-10.036, -8.522, 7.998], [-1.91, -2.874, 8.038], [-8.009, -5.7, 9.874], [-4.15, 0.022, 9.782], [-5.962, -4.415, 9.867], [-0.055, 0.186, 10.018], [-3.823, -5.637, 10.031], [-6.167, -9.79, 10.02], [-10.047, -9.79, 10.062], [-1.82, -4.171, 10.084], [-8.126, -9.507, 11.994], [-4.094, -7.121, 12.009], [-6.387, -4.085, 12.246], [-8.309, -0.679, 12.313], [-4.302, -0.627, 12.346], [-8.765, -3.137, 12.328], [-5.39, -9.068, 12.455], [-8.465, -7.0, 12.46], [-3.91, -3.917, 12.702], [-10.444, -8.427, 13.786], [-6.386, -1.781, 13.93], [-6.244, -6.368, 13.976], [-6.358, -10.962, 13.944], [-7.606, -8.652, 14.156], [-11.658, -10.694, 14.222], [-3.635, -1.918, 14.269], [-3.672, -6.178, 14.219], [-7.6, -4.054, 14.347], [-2.184, -4.085, 14.344], [-9.025, -10.797, 14.753], [-8.966, -6.329, 14.978], [-0.967, -1.782, 15.002], [-4.98, -8.602, 15.008], [-5.01, -4.052, 15.046], [-9.025, -8.572, 16.345], [-6.985, -0.628, 16.369], [-10.976, -9.666, 16.347], [-5.024, -1.754, 16.403], [-6.995, -7.463, 16.389], [-7.006, -9.755, 16.367], [-2.987, -7.438, 16.381], [-3.01, -0.645, 16.374], [-6.986, -2.88, 16.45], [-6.983, -5.218, 16.462], [-5.009, -6.324, 16.432], [-5.016, -10.858, 16.413], [-8.996, -4.045, 16.56], [-2.986, -2.916, 16.527], [-2.983, -5.174, 16.535], [-0.992, -1.758, 18.016], [-9.017, -10.834, 17.936], [-4.997, -8.598, 17.977], [-9.002, -6.34, 18.018], [-5.016, -4.045, 18.034], [-7.681, -4.048, 18.542], [-3.679, -1.769, 18.512], [-11.683, -10.849, 18.468], [-7.68, -8.594, 18.459], [-3.67, -6.324, 18.515], [-6.35, -1.764, 19.009], [-6.36, -10.841, 18.989], [-10.359, -8.593, 18.979], [-6.349, -6.334, 19.02], [-2.345, -4.048, 19.068], [-0.355, -0.659, 20.577], [-8.369, -9.734, 20.553], [-4.356, -7.483, 20.57], [-8.364, -5.216, 20.595], [-4.368, -2.932, 20.591], [-2.317, -1.77, 20.585], [-10.336, -10.847, 20.559], [-6.328, -8.589, 20.564], [-2.318, -6.33, 20.586], [-6.327, -4.049, 20.588], [-8.364, -2.883, 20.594], [-4.362, -0.613, 20.56], [-4.358, -9.696, 20.556], [-8.37, -7.437, 20.569], [-4.365, -5.166, 20.592], [-6.352, -1.774, 22.144], [-6.354, -10.843, 22.134], [-10.358, -8.591, 22.137], [-6.349, -6.327, 22.145], [-2.343, -4.048, 22.147], [-7.682, -4.051, 22.654], [-3.674, -1.782, 22.642], [-11.686, -10.848, 22.654], [-7.68, -8.588, 22.64], [-3.67, -6.32, 22.652], [-0.995, -1.772, 23.153], [-9.009, -10.849, 23.151], [-4.999, -8.588, 23.151], [-9.008, -6.325, 23.157], [-5.006, -4.051, 23.157], [-6.991, -0.669, 24.726], [-6.987, -9.742, 24.715], [-2.99, -7.479, 24.726], [-6.991, -5.209, 24.715], [-2.99, -2.938, 24.708], [-6.995, -2.886, 24.719], [-2.985, -0.622, 24.716], [-11.001, -9.696, 24.732], [-6.989, -7.431, 24.715], [-2.989, -5.164, 24.71], [-5.029, -1.776, 24.719], [-5.025, -10.841, 24.725], [-9.037, -8.59, 24.723], [-5.027, -6.323, 24.723], [-9.036, -4.043, 24.708], [-0.993, -1.773, 26.273], [-9.006, -10.848, 26.292], [-5.003, -8.58, 26.296], [-9.009, -6.322, 26.274], [-5.01, -4.048, 26.278], [-7.677, -4.048, 26.772], [-3.679, -1.773, 26.776], [-11.684, -10.843, 26.823], [-7.681, -8.581, 26.78], [-3.677, -6.32, 26.798], [-6.349, -1.775, 27.311], [-6.348, -10.841, 27.303], [-10.356, -8.579, 27.317], [-6.354, -6.31, 27.301], [-2.357, -4.042, 27.238]]}}], "notes_on_the_results": {"notes": ["in cell 1 the two interfaces together are rich in the semiconductor's anions, as the search could choose among a face's endings and add atoms; a real contact with fewer to draw on could have another barrier", "the chemical potentials given are in the middle of the range that the two crystals allow; the search could add or remove atoms at those, as if from a reservoir, and the interface energy includes what that gained; had the two crystals been their only source, with pure elements left over, the same cells would give about 1.1 J/m², or less if those elements reacted in turn", "the calculated gap is 0.2 to 0.4 eV narrower than the measured one"]}, "run_times": ["structure search with the learned potential PET-MAD (235 atoms): 1,840 s on 16 vCPUs (AMD EPYC).", "r²SCAN relaxation in our DFT code (235 atoms): 504 s on 60 vCPUs (AMD EPYC).", "r²SCAN single point in our DFT code (235 atoms): 658 s on 60 vCPUs (AMD EPYC)."]}